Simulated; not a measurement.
{"formula": "Ag3Zr2F14", "space_group": "P-1", "property": "altermagnetism and spin splitting", "method": {"name": "r²SCAN", "program": "dft", "known_error": "Its classing of a given order agreed with a second analysis for all 137 antiferromagnets in our tests, so it is as sure as the calculated order and structure."}, "notes": ["The remaining notes are on the crystal's structure and ground state.", "r²SCAN can choose the wrong magnetic order, or give one to a crystal that really has none."], "caution": "The crystal's structure or ground state is in some doubt; see the notes after the results.", "values": {"is_altermagnet": false, "largest_spin_moment_within_a_sphere_μB": 0.61}, "structure": {"cell": {"a": 5.647, "b": 5.703, "c": 9.253, "alpha": 87.9, "beta": 88.64, "gamma": 71.9}, "sites": [["Ag", "1a", 0, 0, 0], ["Ag", "2i", 0.1832, 0.1923, 0.6073], ["Zr", "2i", 0.4051, 0.4061, 0.214], ["F", "1b", 0, 0, 0.5], ["F", "1e", 0.5, 0.5, 0], ["F", "2i", 0.1556, 0.2868, 0.126], ["F", "2i", 0.1576, 0.5098, 0.3904], ["F", "2i", 0.1699, 0.7652, 0.1729], ["F", "2i", 0.3086, 0.8982, 0.8573], ["F", "2i", 0.3588, 0.419, 0.7113], ["F", "2i", 0.4957, 0.8614, 0.618]], "relaxed_in": "r²SCAN", "starting_structure": "a calculated one from the Materials Project"}, "ground_state": {"method": "r²SCAN", "program": "dft", "energy_above_hull_meV_per_atom": 25, "magnetic_order": "antiferromagnetic"}, "notes_on_the_results": {"notes": ["In the calculated order, spins are parallel out to 3.96 Å, and opposed in all of the Ag2–Ag2 pairs at 4.05 Å and in all at 4.08 Å. An element's sites are numbered as they come in the structure. The real crystal's pattern can be another.", "It isn't an altermagnet, since a translation takes one spin's atoms to the other's, which makes the two spins' bands the same at every k-point. None of the orders that were searched is one.", "The remaining notes are on the crystal's structure and ground state.", "The crystal's relaxation began in space group C2/m with 19 atoms in the primitive cell, and didn't keep that symmetry.", "Without a U, the gap in r²SCAN of a compound with moments on an open d shell can be several times too narrow."]}}